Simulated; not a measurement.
{"property": "formation energy and charge levels of a defect in a 2D semiconductor or insulator", "host": "monolayer InSe (GaSe type)", "formula": "InSe", "defect": "an adatom of Ta", "symbol": "Ta_ad", "series": ["Adatoms on monolayer InSe, with what is put in changing", "Monolayers with Ta as an adatom, with the host changing"], "method": "Plane-wave PAW DFT in our DFT code, on a free-standing monolayer that repeats only in its plane, with no symmetry and no vibrations. r²SCAN+rVV10 made 93 rough relaxations in a cell of 36 sites at one k-point, from different sites, remade bonds, random moves and net spins, and from the lowest neutral shapes among 120 relaxations in a learned potential. The search had no starts from the learned potential PET-MAD. In 3,051 other cases its starts gave a neutral form over 0.1 eV (4% of a typical gap) below the other first starts' in 1.0%, and such a form of another defect in 2.4%. That test covered only neutral states. r²SCAN+rVV10 relaxed the lowest few at each charge in the main cell of 144 sites at Γ, and HSE06, which has no dispersion here, relaxed the lowest few of those, and each charge's shape at the next. r²SCAN+rVV10 also tried HSE06's lowest. rev-vdW-DF2 relaxed only r²SCAN+rVV10's lowest, or failing that HSE06's. Each of these three functionals has its own lattice, which is held. Forces were brought under 0.025 eV/Å. The charges from −2 to +2 were tried. The screened hybrid is a single point on HSE06's structure. It is r²SCAN with a share of exact exchange that follows the sheet's calculated screening, from 14% at short range to 100% at long range. Spin–orbit coupling is only in the values that name it, which are single points with any moment along the normal. Each listed charge's lowest state in the main cell was tested by our DFT code's search for lower electronic states. A charged cell is corrected to a lone defect by our own form of the dielectric-slab correction (after Komsa and others, Phys. Rev. X 4, 031044), with r²SCAN+rVV10's static polarisabilities and the far atoms' potentials.", "lab_check_and_known_error": "This kind missed its lab check for levels, sites and ionisation energies, and passed it for the type of doping. The levels were measured by tunnelling in Mo and W dichalcogenides on substrates, while these sheets are free, and are themselves uncertain by 0.1 to 0.35 eV. With spin–orbit shifts added, HSE06's one-electron levels missed 21 measured depths by 0.30 eV on average (14% of the gap, against a mark of 10%), mostly by being shallower, and ordered 87% of clearly different pairs rightly. Its charge transition levels missed 12 by 0.29 eV (15%), the screened hybrid's by 0.27 (14%), and both ordered only 55% rightly. HSE06 had the measured type of doping in 24 of 26 cases, and the site, shape or spin in 10 of 14, some of them measured on thicker crystals, and two hosts' ionisation energies missed by 3% on average. Before doubtful measurements were set aside those were 25 of 29, 10 of 15 and, for three hosts, 6%. No formation energy was checked against a measurement. In r²SCAN+rVV10, and mostly in Mo and W dichalcogenides, a cell about twice as large moved formation energies and levels by 0.02 eV on average (under 1% of the mean energy or gap), though a shallow carrier's can move by 0.2. In that functional VASP repeated 49 formation energies to 0.02 eV on average (0.7% of their mean size), and 99 levels to under 0.01 eV (0.3% of the gap). In 59 cases from across this kind, a search with three times the starts found an HSE06 state that was over 0.1 eV lower (4% of a typical gap) at 10 of 195 charges, by up to 0.85 eV, though at none in a Mo or W dichalcogenide.", "definitions": "A defect counts as named while its guests stay near their sites and no other atom leaves its own by most of a bond. Other defects of the same atoms, such as swaps, weren't searched in full. Charge transition levels are thermodynamic, between the lowest shapes and spins found at each charge, and include the weakly screened energy of charging a sheet in vacuum. Of the band gaps, only the screened hybrid's and G₀W₀'s have that energy too, so a level just beyond another method's edge (a negative depth) can be inside a free sheet's gap. The screened hybrid's depths can be a few tenths of an eV too large, as its gap is mostly wider than G₀W₀'s and lacks spin–orbit coupling. A substrate or a dielectric would narrow the gap, and make donors and acceptors shallower. A carrier spreads over the cell if its mean weight on the outer half of the atoms is over 60% of that on all. A charge that is only such a carrier isn't counted, and a method that doesn't hold a charge has no value for its levels. A defect that is positive at mid-gap acts as a donor, and one that is negative as an acceptor, while a neutral one may still be a deep trap. There two charges are given where a level lies within 0.1 eV, and a neutral defect's spread carrier counts as given up. The screening length is 2π times the in-plane polarisability. One-electron levels are Kohn–Sham eigenvalues above that method's valence band, aligned by the far atoms with no charge correction. They're among the ten bands on either side of the last filled one, less those that spread over the cell. Without spin or spin–orbit coupling each holds two electrons. HSE06's solid reservoirs have r²SCAN+rVV10's cells, which are scaled to its own minimum unless they hold layers, chains or molecules. In a limit that is rich in one of the host's elements, the monolayer sets the other's, and no further compound is considered. A method in which the monolayer is unstable against its elements has no such limits. Heights count from the bent sheet, and nearest atoms are in Å from the defect's middle, with z along the normal. Moments are Hirshfeld's. A small v is a vacancy.", "notes": ["In HSE06 and r²SCAN+rVV10 neutral Ta_ad is metastable, since the same atoms are lower as another defect, which is described at the end. No barrier between them was calculated, and no other neutral value is of that form.", "At the charge +1 the atoms ended as another defect than HSE06's, or didn't settle, in rev-vdW-DF2, so those values are left out.", "At the charge -2, HSE06 didn't hold a further electron at the defect, though a run held it with the same atoms as another defect.", "In the screened hybrid the charge +2 is stable over less than 0.15 eV, which is within the method's error."], "host_values": {"lattice_constants_Å": {"HSE06": [4.039], "r²SCAN+rVV10": [4.007], "rev-vdW-DF2": [4.049]}, "bonds_in_HSE06_Å": {"In–Se": [2.65], "In–In": [2.8]}, "band_gap_eV": {"HSE06": 2.27, "screened hybrid": 3.18, "r²SCAN+rVV10": 2.07, "rev-vdW-DF2": 1.46, "r²SCAN+rVV10 with spin–orbit coupling": 2.05, "G₀W₀ from r²SCAN, on HSE06's structure": 3.02}, "valence_band_from_the_vacuum_eV": {"HSE06": -6.43, "screened hybrid": -6.95, "r²SCAN+rVV10": -6.27, "rev-vdW-DF2": -6.16, "r²SCAN+rVV10 with spin–orbit coupling": -6.24}, "static_screening_length_in_r²SCAN+rVV10_Å": 40.1, "carriers_trapped_by_the_perfect_sheet": {"about": "In the same cells and methods, the sheet with no defect was searched for a pair of holes or of electrons that traps itself, from joined atoms and broken bonds, and in HSE06 for a single carrier, from a few distortions. A positive depth means that they are lower trapped than in the band, and a negative one that the state is metastable. No barrier to trapping was calculated, and none of this was checked against a measurement.", "states": [{"carriers": "a hole", "structure_in_HSE06": "No bond is made or broken. The largest moment is 0.09 μB, on Se.", "transition": "(+1/0)", "above_the_valence_band_eV": {"HSE06": -0.24, "screened hybrid": 0.2}}, {"carriers": "two holes", "structure_in_HSE06": "One In lies 1.09 Å outwards from a site of In, with 3 Se at 2.52 Å. One In lies 1.09 Å outwards from a site of In, with 3 Se at 2.52 Å. Those two sites are 2.80 Å apart, one above the other.", "transition": "(+2/0)", "above_the_valence_band_eV": {"HSE06": -0.41, "screened hybrid": -0.05, "r²SCAN+rVV10": -0.74}}]}, "formation_energy_eV_per_formula_unit": {"HSE06": -1.29, "r²SCAN+rVV10": -1.2, "rev-vdW-DF2": -0.89}}, "formation_energy_when_neutral_eV": {"caution": "Some of these results are doubtful; see the notes after them.", "from bcc Ta": {"HSE06": 3.77, "r²SCAN+rVV10": 3.86, "rev-vdW-DF2": 3.48}, "notes_on_the_results": {"caution": ["At the charge 0 the same atoms were 0.3 eV lower as another defect, in HSE06, which isn't counted."]}}, "energy_released_as_the_free_neutral_atom_joins_the_sheet_eV": {"HSE06": 3.79, "r²SCAN+rVV10": 4.44, "rev-vdW-DF2": 4.78}, "charge_with_the_Fermi_level_at_mid_gap": {"HSE06": "+1", "screened hybrid": "+1", "r²SCAN+rVV10": "+1"}, "charges_stable_within_the_gap": {"HSE06": [1, 0, -1], "screened hybrid": [2, 1, 0, -1]}, "charge_transition_levels": [{"transition": "(+2/+1)", "from_the_vacuum_eV": {"HSE06": -6.62, "screened hybrid": -6.63, "r²SCAN+rVV10": -6.78, "r²SCAN+rVV10 with spin–orbit coupling": -6.78}, "above_the_valence_band_eV": {"HSE06": -0.19, "screened hybrid": 0.31, "r²SCAN+rVV10": -0.51, "r²SCAN+rVV10 with spin–orbit coupling": -0.54}, "below_the_conduction_band_eV": {"HSE06": 2.46, "screened hybrid": 2.86, "r²SCAN+rVV10": 2.58, "r²SCAN+rVV10 with spin–orbit coupling": 2.59}, "notes_on_the_results": {"caution": ["In HSE06 and the screened hybrid the perfect sheet's own level for trapped holes is deeper than this one or within 0.2 eV of it, so in this step the defect holds them little better, if at all."]}}, {"transition": "(+1/0)", "caution": "Some of these results are doubtful; see the notes after them.", "from_the_vacuum_eV": {"HSE06": -5.08, "screened hybrid": -5.18, "r²SCAN+rVV10": -5.09, "r²SCAN+rVV10 with spin–orbit coupling": -5.08}, "above_the_valence_band_eV": {"HSE06": 1.35, "screened hybrid": 1.76, "r²SCAN+rVV10": 1.17, "r²SCAN+rVV10 with spin–orbit coupling": 1.16}, "below_the_conduction_band_eV": {"HSE06": 0.92, "screened hybrid": 1.41, "r²SCAN+rVV10": 0.9, "r²SCAN+rVV10 with spin–orbit coupling": 0.89}, "notes_on_the_results": {"caution": ["At the charge 0 the same atoms were 0.3 eV lower as another defect, in HSE06, which isn't counted."]}}, {"transition": "(0/-1)", "caution": "Some of these results are doubtful; see the notes after them.", "from_the_vacuum_eV": {"HSE06": -4.55, "screened hybrid": -4.54, "r²SCAN+rVV10": -4.6, "rev-vdW-DF2": -4.84, "r²SCAN+rVV10 with spin–orbit coupling": -4.6}, "above_the_valence_band_eV": {"HSE06": 1.88, "screened hybrid": 2.4, "r²SCAN+rVV10": 1.67, "rev-vdW-DF2": 1.31, "r²SCAN+rVV10 with spin–orbit coupling": 1.64}, "below_the_conduction_band_eV": {"HSE06": 0.38, "screened hybrid": 0.78, "r²SCAN+rVV10": 0.4, "rev-vdW-DF2": 0.15, "r²SCAN+rVV10 with spin–orbit coupling": 0.41}, "notes_on_the_results": {"caution": ["At the charge 0 the same atoms were 0.3 eV lower as another defect, in HSE06, which isn't counted. At the charge -1 the same atoms were 0.6 eV lower as another defect, in HSE06, which isn't counted."]}}], "agreement_of_the_methods": "HSE06, r²SCAN+rVV10 and rev-vdW-DF2 agree on the sign of the formation energy from the elements, and span 0.38 eV, or 10% of the largest. HSE06, screened hybrid and r²SCAN+rVV10 agree on its charge at mid-gap. From the vacuum, the 3 functionals' (+2/+1) levels span 0.16 eV, or 7% of HSE06's gap. From the vacuum, the 3 functionals' (+1/0) levels span 0.10 eV, or 4% of HSE06's gap. From the vacuum, the 4 functionals' (0/-1) levels span 0.30 eV, or 13% of HSE06's gap.", "states": [{"charge": 2, "method": "HSE06", "net_spin_μB": 1, "structure": "One Ta lies 0.46 Å beyond the sheet's outer plane of atoms, in a hollow, with 3 Se at 2.44 (×2) and 2.52 Å and 3 In at 2.76 and 3.25 (×2) Å. Of the host's atoms, these have drawn apart: In–Se from 2.65 to 3.16 Å, In–Se from 2.65 to 3.36 Å and In–Se from 2.65 to 3.38 Å.", "largest_moments_μB": ["Ta 0.86", "Se 0.08"], "Bader_charges_e": ["Ta +1.32"], "one_electron_levels_in_the_gap_eV": {"HSE06": ["0.05: up, filled, 43% on Ta, 37% on Se, 20% on In", "1.75: up, empty, 45% on Ta, 30% on Se, 25% on In", "2.08: up, empty, 40% on Se, 38% on In, 22% on Ta", "2.14: up, empty, 37% on Se, 36% on In, 28% on Ta", "2.22: up, empty, 44% on Se, 39% on In, 17% on Ta", "0.01: down, filled, 44% on Se, 37% on In, 19% on Ta", "1.98: down, empty, 38% on Ta, 32% on In, 29% on Se", "2.01: down, empty, 37% on Ta, 35% on In, 28% on Se", "2.26: down, empty, 42% on In, 37% on Se, 21% on Ta"], "r²SCAN+rVV10 with spin–orbit coupling": ["0.17: filled", "1.24: empty", "1.49 (×2): empty", "1.70: empty", "1.79 (×2): empty", "1.88: empty", "1.93: empty", "1.97: empty"]}, "charge_correction_eV": 2.75, "nearest_atoms": ["Ta 0.00 0.00 3.06", "Se 1.70 1.75 3.06", "Se -0.66 -2.35 3.05", "Se -2.16 1.24 2.66", "In 1.63 -0.95 1.03", "In -0.25 2.71 1.30", "In -2.48 -1.15 1.29"], "next_states_found": [{"higher_by_eV": {"HSE06": 0.46}, "net_spin_μB": 3, "structure": "One Ta lies 0.22 Å beyond the sheet's outer plane of atoms, in a hollow, with 3 Se at 2.47 Å and 3 In at 2.94 Å."}]}, {"charge": 1, "method": "HSE06", "net_spin_μB": 0, "structure": "One Se lies 1.68 Å outwards and 0.28 Å sideways from a site of Se, with 1 Ta at 2.31 Å and 1 In at 3.02 Å. From it, that site's other neighbours are 2 In at 3.98 Å. One Ta lies 0.33 Å beyond the sheet's outer plane of atoms, with 3 Se at 2.31 and 2.59 (×2) Å and 4 In at 2.81 (×2), 3.50 and 3.62 Å. Around a taken site of Se, In–In has closed from 4.04 to 3.48 Å (×2). The sheet bends by 0.2 Å across the cell.", "Bader_charges_e": ["Se -0.68", "Ta +1.30"], "one_electron_levels_in_the_gap_eV": {"HSE06": ["0.13: filled, 50% on Se, 38% on In, 12% on Ta", "0.19: filled, 37% on In, 33% on Se, 30% on Ta", "2.10: empty, 39% on Se, 38% on In, 24% on Ta"], "r²SCAN+rVV10 with spin–orbit coupling": ["0.10 (×2): filled", "0.20 (×2): filled", "1.68 (×2): empty", "1.78 (×2): empty", "1.98 (×2): empty"]}, "charge_correction_eV": 0.68, "nearest_atoms": ["Se 0.00 -0.71 4.22", "Ta 0.00 1.13 2.83", "In 0.00 -2.29 1.65", "Se 1.89 2.90 2.64", "Se -1.89 2.90 2.64", "In -2.03 0.46 1.01", "In 2.03 0.46 1.01", "In 0.00 4.26 1.25", "Se -2.01 -3.77 2.63", "Se 2.01 -3.77 2.63", "Se -4.04 -0.38 2.51", "Se 4.03 -0.38 2.51"], "next_states_found": [{"higher_by_eV": {"HSE06": 0.48}, "net_spin_μB": 2, "structure": "One Ta lies 0.29 Å beyond the sheet's outer plane of atoms, in a hollow, with 3 Se at 2.50 (×2) and 2.52 Å and 3 In at 2.76 and 3.01 (×2) Å. Of the host's atoms, these have drawn apart: In–Se from 2.65 to 3.44 Å (×2)."}]}, {"charge": 0, "method": "HSE06", "net_spin_μB": 1, "structure": "One Se lies 1.15 Å outwards and 0.30 Å sideways from a site of Se, with 1 Ta at 2.42 Å and 1 In at 2.69 Å. From it, that site's other neighbours are 2 In at 3.56 Å. One Ta lies 0.33 Å beyond the sheet's outer plane of atoms, in a hollow, with 3 Se at 2.42 and 2.58 (×2) Å and 3 In at 2.75 (×2) and 3.12 Å. Of the host's atoms, these have drawn apart: In–Se from 2.65 to 3.16 Å (×2).", "largest_moments_μB": ["Ta 0.62", "In 0.06"], "Bader_charges_e": ["Se -0.80", "Ta +1.18"], "one_electron_levels_in_the_gap_eV": {"HSE06": ["0.03: up, filled, 66% on Se, 34% on In", "0.39: up, filled, 41% on In, 40% on Se, 19% on Ta", "0.55: up, filled, 35% on In, 35% on Se, 31% on Ta", "1.13: up, filled, 41% on Ta, 33% on Se, 26% on In", "0.03 (×2): down, filled, 66% on Se, 34% on In", "0.50: down, filled, 42% on In, 40% on Se, 17% on Ta", "0.70: down, filled, 37% on In, 34% on Se, 29% on Ta"], "r²SCAN+rVV10 with spin–orbit coupling": ["0.03 (×4): filled", "0.37: filled", "0.42: filled", "0.58: filled", "0.67: filled", "1.09: filled", "1.85: empty"]}, "nearest_atoms": ["Se 0.98 0.57 3.77", "Ta -0.98 -0.57 2.92", "In 2.58 1.49 1.81", "Se -1.44 -3.10 2.98", "Se -3.41 0.30 2.98", "In 0.69 -1.75 1.09", "In -1.17 1.47 1.09", "In -3.32 -1.91 1.36", "Se -1.30 3.78 2.51", "Se 2.62 -3.02 2.51", "Se 2.72 3.99 2.70", "Se 4.81 0.36 2.70"]}, {"charge": -1, "method": "HSE06", "net_spin_μB": 0, "structure": "One Ta lies 0.29 Å beyond the sheet's outer plane of atoms, in a hollow, with 3 Se at 2.52 Å and 3 In at 2.76 Å. Of the host's atoms, these have drawn apart: In–Se from 2.65 to 3.25 Å, In–Se from 2.65 to 3.26 Å, In–Se from 2.65 to 3.27 Å (×2) and In–Se from 2.65 to 3.28 Å (×2).", "Bader_charges_e": ["Ta +1.20"], "one_electron_levels_in_the_gap_eV": {"HSE06": ["0.06 (×2): filled, 66% on Se, 34% on In", "0.70: filled, 41% on In, 40% on Se, 19% on Ta", "0.95 (×2): filled, 39% on Se, 38% on In, 24% on Ta"], "r²SCAN+rVV10 with spin–orbit coupling": ["0.06 (×4): filled", "0.64 (×2): filled", "0.94 (×4): filled"]}, "charge_correction_eV": 0.69, "nearest_atoms": ["Ta 0.00 0.00 2.93", "Se 2.14 1.23 3.43", "Se -0.01 -2.47 3.43", "Se -2.14 1.25 3.41", "In 1.79 -1.03 1.10", "In -1.80 -1.02 1.10", "In -0.01 2.07 1.10"]}], "lowest_neutral_shapes_of_the_search": [{"method": "r²SCAN+rVV10, roughly, in the small cell", "above_the_lowest_eV": 0.0, "net_spin_μB": 1, "structure": "One Se lies 1.15 Å outwards and 0.35 Å sideways from a site of Se, with 1 Ta at 2.43 Å and 1 In at 2.69 Å. From it, that site's other neighbours are 2 In at 3.52 and 3.63 Å. One Ta lies 0.34 Å beyond the sheet's outer plane of atoms, in a hollow, with 3 Se at 2.43, 2.55 and 2.57 Å and 3 In at 2.75 (×2) and 3.10 Å. Of the host's atoms, these have drawn apart: In–Se from 2.64 to 3.14 Å and In–Se from 2.64 to 3.19 Å."}, {"method": "r²SCAN+rVV10, roughly, in the small cell", "above_the_lowest_eV": 0.34, "net_spin_μB": 1, "structure": "One In lies 0.65 Å from the sheet's middle plane, in a hollow, with 1 Ta at 2.71 Å and 4 In at 2.72, 2.82, 2.89 and 3.25 Å. One Se lies 1.78 Å outwards and 0.59 Å sideways from a site of Se, with 1 Ta at 2.34 Å and 1 In at 2.93 Å. From it, that site's other neighbours are 1 In at 4.51 Å. One Ta lies 1.64 Å outwards and 0.48 Å sideways from a site of In, with 3 Se at 2.34, 2.50 and 2.56 Å and 2 In at 2.71 and 3.22 Å. From it, that site's other neighbours are 1 In at 4.91 Å. Those two sites are 2.64 Å apart. The sheet bends by 0.2 Å across the cell."}, {"method": "r²SCAN+rVV10, roughly, in the small cell", "above_the_lowest_eV": 2.49, "net_spin_μB": 5, "structure": "One Ta lies 1.73 Å beyond the sheet's outer plane of atoms, in a hollow, with 3 Se at 2.61 and 2.71 (×2) Å and 1 In at 3.70 Å."}], "the_same_neutral_atoms_as_another_defect": {"lower_by_eV": {"HSE06": 0.32, "r²SCAN+rVV10": 0.25}, "method": "HSE06", "net_spin_μB": 1, "structure": "One Se lies 2.40 Å outwards and 0.91 Å sideways from a site of Se, with 1 Ta at 2.27 Å. From it, that site's other neighbours are 3 In at 3.97, 3.99 and 4.95 Å. One Ta lies 0.51 Å beyond the sheet's outer plane of atoms, with 3 Se at 2.27 and 2.54 (×2) Å and 3 In at 2.81 (×2) and 3.26 Å. Around a taken site of Se, In–In has closed from 4.04 to 3.37 Å, In–In has closed from 4.04 to 3.41 Å and In–In has closed from 4.04 to 3.55 Å. Of the host's atoms, these have drawn apart: In–Se from 2.65 to 3.35 Å and In–Se from 2.65 to 3.44 Å. The sheet bends by 0.2 Å across the cell."}, "run_times": ["r²SCAN+rVV10 single point in our DFT code (36 atoms): 12 s on 4 vCPUs (AMD EPYC).", "r²SCAN+rVV10 rough relaxations of the search, up to eight in turn, in our DFT code, 19 runs (37 atoms): 96 to 9,680 s each on 4 vCPUs (AMD EPYC 9755).", "relaxations with a learned potential, and not DFT (37 atoms): 15 s on one shared H100.", "r²SCAN+rVV10 single point in our DFT code, 6 runs (144 to 145 atoms): 79 to 426 s each on 16 vCPUs (AMD EPYC, AMD EPYC 9755, Intel Xeon 6975P-C).", "r²SCAN+rVV10 relaxation in our DFT code, 9 runs (145 atoms): 342 to 1,458 s each on 16 vCPUs (AMD EPYC 9755, Intel Xeon 6975P-C).", "r²SCAN+rVV10 relaxation in our DFT code, in which at least one calculation stopped for want of memory, 4 runs (145 atoms): 504 to 1,319 s each on 16 vCPUs (AMD EPYC 9755).", "r²SCAN+rVV10 relaxation in our DFT code, 4 runs (145 atoms): 23 to 43 s each on one H100.", "HSE06 single point in our DFT code (144 atoms): 15 s on one H200.", "HSE06 relaxation in our DFT code, 20 runs (145 atoms): 19 to 55 s each on one H100.", "r²SCAN+rVV10 search for a lower electronic state in our DFT code, 3 runs (145 atoms): 899 to 1,024 s each on 16 vCPUs (AMD EPYC 9755).", "HSE06 search for a lower electronic state in our DFT code, 5 runs (145 atoms): 57 to 70 s each on one H100.", "screened hybrid single point in our DFT code (144 atoms): 53 s on one H200.", "screened hybrid single point with a search for a lower electronic state in our DFT code, 4 runs (145 atoms): 83 to 220 s each on one H100.", "rev-vdW-DF2 single point in our DFT code (144 atoms): 48 s on 16 vCPUs (AMD EPYC).", "rev-vdW-DF2 relaxation with a search for a lower electronic state in our DFT code, 4 runs (145 atoms): 212 to 894 s each on 16 vCPUs (AMD EPYC 9755, Intel Xeon 6975P-C).", "r²SCAN+rVV10 spin–orbit single point in our DFT code (144 atoms): 18 s on one H200.", "r²SCAN+rVV10 spin–orbit single point with a search for a lower electronic state in our DFT code, 4 runs (145 atoms): 33 to 58 s each on one H100.", "r²SCAN+rVV10 search for a lower electronic state in our DFT code, in which at least one calculation stopped for want of memory, 2 runs (145 atoms): 613 to 658 s each on 16 vCPUs (AMD EPYC 9755).", "r²SCAN+rVV10 search for a lower electronic state in our DFT code, 2 runs (145 atoms): 26 to 31 s each on one H100."]}